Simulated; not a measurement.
{"series": "Ions by the loss of Br from SnBrIₙ, in the gas", "what_changes": "the number of I ligands, n", "about": "These values are gathered from the members' own records, and the series may have further members that aren't given here. A pair of members is compared in the methods that have both. The methods disagree on it if two put it in opposite orders, each by more than any stated margin, and it's otherwise too close to tell if one is within that margin. Signs are counted likewise. A percentage is null where the mean size is within the margin. Agreement between methods doesn't show that they're right.", "quantities": [{"quantity": "the threshold at 0 K of dissociative attachment, with the electron on what is lost, in eV", "methods_and_checks": ["A threshold is the least energy that an electron has to bring for the parts at rest, with no barrier or resonance calculated, and a negative one means that the step gives out energy. Single points in PySCF, in a triple-zeta basis with diffuse functions (quadruple zeta for CCSD(T)), on ωB97X-D3(BJ) structures, with a shared spin–orbit shift and, unless the value is vertical, zero-point energy. A member may never have been made. Each ion has the lowest form that any start reached. Other isomers weren't searched for, and may lie lower. Thresholds of attachment aren't checked against measurements."], "members": [{"member": "e⁻ + SnBr → Sn + Br⁻", "note": "One determinant may give only part of the spin–orbit lowering of the free Sn, so thresholds that produce it may be too high.", "ωB97M-V": 0.05, "PBE0-D3(BJ)": 0.14, "r²SCAN-D4": 0.15, "B2GP-PLYP-D3(BJ)": 0.15, "CCSD(T)": 0.02}, {"member": "e⁻ + SnBrI → SnI + Br⁻", "ωB97M-V": -0.05, "PBE0-D3(BJ)": 0.04, "r²SCAN-D4": 0.02, "B2GP-PLYP-D3(BJ)": 0.07, "CCSD(T)": -0.03}, {"member": "e⁻ + SnBrI2 → SnI2 + Br⁻", "ωB97M-V": -1.68, "PBE0-D3(BJ)": -1.57, "r²SCAN-D4": -1.54, "B2GP-PLYP-D3(BJ)": -1.68, "CCSD(T)": -1.72}, {"member": "e⁻ + SnBrI3 → SnI3 + Br⁻", "ωB97M-V": -0.42, "PBE0-D3(BJ)": -0.43, "r²SCAN-D4": -0.53, "B2GP-PLYP-D3(BJ)": -0.39, "CCSD(T)": -0.39}], "agreement": {"margin": 0.05, "all methods": {"on_each_member's_sign": {"agree": 2, "disagree": 0, "too_close_to_tell": 2}, "on_each_pair's_order": {"agree": 5, "disagree": 0, "too_close_to_tell": 1}}, "PBE0-D3(BJ) against ωB97M-V": {"on_each_member's_sign": {"agree": 2, "disagree": 0, "too_close_to_tell": 2}, "on_each_pair's_order": {"agree": 6, "disagree": 0}, "mean_difference": 0.07, "mean_absolute_difference_as_percent_of_the_mean_size": 13.6, "mean_absolute_difference_in_changes_between_members_as_percent_of_their_mean_size": 6.5}, "r²SCAN-D4 against ωB97M-V": {"on_each_member's_sign": {"agree": 2, "disagree": 0, "too_close_to_tell": 2}, "on_each_pair's_order": {"agree": 6, "disagree": 0}, "mean_difference": 0.05, "mean_absolute_difference_as_percent_of_the_mean_size": 19.1, "mean_absolute_difference_in_changes_between_members_as_percent_of_their_mean_size": 14.0}, "B2GP-PLYP-D3(BJ) against ωB97M-V": {"on_each_member's_sign": {"agree": 2, "disagree": 0, "too_close_to_tell": 2}, "on_each_pair's_order": {"agree": 6, "disagree": 0}, "mean_difference": 0.0625, "mean_absolute_difference_as_percent_of_the_mean_size": 11.4, "mean_absolute_difference_in_changes_between_members_as_percent_of_their_mean_size": 7.7}, "CCSD(T) against ωB97M-V": {"on_each_member's_sign": {"agree": 2, "disagree": 0, "too_close_to_tell": 2}, "on_each_pair's_order": {"agree": 5, "disagree": 0, "too_close_to_tell": 1}, "mean_difference": -0.005, "mean_absolute_difference_as_percent_of_the_mean_size": 5.5, "mean_absolute_difference_in_changes_between_members_as_percent_of_their_mean_size": 4.7}}}, {"quantity": "the threshold at 0 K of dissociative ionisation, in eV", "methods_and_checks": ["A threshold is the least energy that an electron has to bring for the parts at rest, with no barrier or resonance calculated, and a negative one means that the step gives out energy. Single points in PySCF, in a triple-zeta basis with diffuse functions (quadruple zeta for CCSD(T)), on ωB97X-D3(BJ) structures, with a shared spin–orbit shift and, unless the value is vertical, zero-point energy. A member may never have been made. Each ion has the lowest form that any start reached. Other isomers weren't searched for, and may lie lower. The check that follows covers only the members that are marked as within it. On 16 measured thresholds of dissociative ionisation (of halomethanes, three hydrides and three carbonyls), ωB97M-V is off by a mean of 0.25 eV (2.1%), which passes the limit of 3% that was set beforehand, as do its trends."], "members": [{"member": "e⁻ + SnBr → Sn⁺ + Br + 2 e⁻", "ωB97M-V": 10.32, "PBE0-D3(BJ)": 10.56, "r²SCAN-D4": 10.73, "B2GP-PLYP-D3(BJ)": 10.44, "CCSD(T)": 10.41}, {"member": "e⁻ + SnBrI → SnI⁺ + Br + 2 e⁻", "ωB97M-V": 10.21, "PBE0-D3(BJ)": 10.32, "r²SCAN-D4": 10.41, "B2GP-PLYP-D3(BJ)": 10.24, "CCSD(T)": 10.21}, {"member": "e⁻ + SnBrI2 → SnI2⁺ (rearranged) + Br + 2 e⁻", "note": "SnI2⁺ has 1 new I–I contact at a bonding distance (3.15 Å). So this value isn't comparable with an intact ion's.", "ωB97M-V": 10.29, "PBE0-D3(BJ)": 10.32, "r²SCAN-D4": 10.44, "B2GP-PLYP-D3(BJ)": 10.21, "CCSD(T)": 10.29}, {"member": "e⁻ + SnBrI3 → SnI3⁺ + Br + 2 e⁻", "ωB97M-V": 10.55, "PBE0-D3(BJ)": 10.54, "r²SCAN-D4": 10.57, "B2GP-PLYP-D3(BJ)": 10.48, "CCSD(T)": 10.51}], "agreement": {"margin": 0.05, "all methods": {"on_each_member's_sign": {"agree": 4, "disagree": 0}, "on_each_pair's_order": {"agree": 3, "disagree": 1, "too_close_to_tell": 2}}, "PBE0-D3(BJ) against ωB97M-V": {"on_each_member's_sign": {"agree": 4, "disagree": 0}, "on_each_pair's_order": {"agree": 3, "disagree": 0, "too_close_to_tell": 3}, "mean_difference": 0.0925, "mean_absolute_difference_as_percent_of_the_mean_size": 0.9, "mean_absolute_difference_in_changes_between_members_as_percent_of_their_mean_size": 79.0}, "r²SCAN-D4 against ωB97M-V": {"on_each_member's_sign": {"agree": 4, "disagree": 0}, "on_each_pair's_order": {"agree": 3, "disagree": 1, "too_close_to_tell": 2}, "mean_difference": 0.195, "mean_absolute_difference_as_percent_of_the_mean_size": 1.9, "mean_absolute_difference_in_changes_between_members_as_percent_of_their_mean_size": 116.2}, "B2GP-PLYP-D3(BJ) against ωB97M-V": {"on_each_member's_sign": {"agree": 4, "disagree": 0}, "on_each_pair's_order": {"agree": 3, "disagree": 0, "too_close_to_tell": 3}, "mean_difference": 0.0, "mean_absolute_difference_as_percent_of_the_mean_size": 0.7, "mean_absolute_difference_in_changes_between_members_as_percent_of_their_mean_size": 66.7}, "CCSD(T) against ωB97M-V": {"on_each_member's_sign": {"agree": 4, "disagree": 0}, "on_each_pair's_order": {"agree": 5, "disagree": 0, "too_close_to_tell": 1}, "mean_difference": 0.0125, "mean_absolute_difference_as_percent_of_the_mean_size": 0.3, "mean_absolute_difference_in_changes_between_members_as_percent_of_their_mean_size": 37.1}}}, {"quantity": "the threshold at 0 K of dissociative attachment, with the electron on what remains, in eV", "methods_and_checks": ["A threshold is the least energy that an electron has to bring for the parts at rest, with no barrier or resonance calculated, and a negative one means that the step gives out energy. Single points in PySCF, in a triple-zeta basis with diffuse functions (quadruple zeta for CCSD(T)), on ωB97X-D3(BJ) structures, with a shared spin–orbit shift and, unless the value is vertical, zero-point energy. A member may never have been made. Each ion has the lowest form that any start reached. Other isomers weren't searched for, and may lie lower. Thresholds of attachment aren't checked against measurements."], "members": [{"member": "e⁻ + SnBr → Sn⁻ + Br", "ωB97M-V": 2.17, "PBE0-D3(BJ)": 2.16, "r²SCAN-D4": 2.12, "B2GP-PLYP-D3(BJ)": 2.26, "CCSD(T)": 2.04}, {"member": "e⁻ + SnBrI → SnI⁻ + Br", "ωB97M-V": 1.7, "PBE0-D3(BJ)": 1.78, "r²SCAN-D4": 1.77, "B2GP-PLYP-D3(BJ)": 1.86, "CCSD(T)": 1.7}, {"member": "e⁻ + SnBrI2 → SnI2⁻ + Br", "ωB97M-V": -0.4, "PBE0-D3(BJ)": -0.21, "r²SCAN-D4": -0.16, "B2GP-PLYP-D3(BJ)": -0.29, "CCSD(T)": -0.37}, {"member": "e⁻ + SnBrI3 → SnI3⁻ + Br", "ωB97M-V": -1.1, "PBE0-D3(BJ)": -0.97, "r²SCAN-D4": -0.97, "B2GP-PLYP-D3(BJ)": -1.03, "CCSD(T)": -1.04}], "agreement": {"margin": 0.05, "all methods": {"on_each_member's_sign": {"agree": 4, "disagree": 0}, "on_each_pair's_order": {"agree": 6, "disagree": 0}}, "PBE0-D3(BJ) against ωB97M-V": {"on_each_member's_sign": {"agree": 4, "disagree": 0}, "on_each_pair's_order": {"agree": 6, "disagree": 0}, "mean_difference": 0.0975, "mean_absolute_difference_as_percent_of_the_mean_size": 7.6, "mean_absolute_difference_in_changes_between_members_as_percent_of_their_mean_size": 5.5}, "r²SCAN-D4 against ωB97M-V": {"on_each_member's_sign": {"agree": 4, "disagree": 0}, "on_each_pair's_order": {"agree": 6, "disagree": 0}, "mean_difference": 0.0975, "mean_absolute_difference_as_percent_of_the_mean_size": 9.1, "mean_absolute_difference_in_changes_between_members_as_percent_of_their_mean_size": 7.8}, "B2GP-PLYP-D3(BJ) against ωB97M-V": {"on_each_member's_sign": {"agree": 4, "disagree": 0}, "on_each_pair's_order": {"agree": 6, "disagree": 0}, "mean_difference": 0.108, "mean_absolute_difference_as_percent_of_the_mean_size": 8.0, "mean_absolute_difference_in_changes_between_members_as_percent_of_their_mean_size": 2.4}, "CCSD(T) against ωB97M-V": {"on_each_member's_sign": {"agree": 4, "disagree": 0}, "on_each_pair's_order": {"agree": 6, "disagree": 0}, "mean_difference": -0.01, "mean_absolute_difference_as_percent_of_the_mean_size": 4.1, "mean_absolute_difference_in_changes_between_members_as_percent_of_their_mean_size": 5.0}}}]}